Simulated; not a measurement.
{"formula": "La3ZnGa3Ge2", "space_group": "P-62m", "property": "electric field gradients and quadrupole couplings", "method": {"name": "r²SCAN", "program": "dft", "known_error": "In our tests on 74 crystals, 83 quadrupole couplings of various elements lay typically 10% from the measured ones, and within 25% four times in five, though small ones can be far off."}, "notes": ["The gradients are for atoms at rest. Vzz is the tensor's principal value of largest size. A coupling is the size of eQVzz/h, for the isotope's tabulated quadrupole moment Q (Stone, IAEA, INDC(NDS)-0833, 2021)."], "caution": "Some of these results are doubtful; see the notes after them.", "values": {"sites": {"La": {"Vzz_1e21_V_per_m2": 8.01, "asymmetry": 0.33, "isotope": "139La", "quadrupole_coupling_size_MHz": 39.9, "highest_NQR_line_MHz": 8.46}, "Zn": {"Vzz_1e21_V_per_m2": -1.99, "asymmetry": 0.0, "isotope": "67Zn", "quadrupole_coupling_size_MHz": 5.88, "highest_NQR_line_MHz": 1.76}, "Ga": {"Vzz_1e21_V_per_m2": -3.58, "asymmetry": 0.69, "Vzz_axis": "along c", "isotope": "69Ga", "quadrupole_coupling_size_MHz": 14.8, "highest_NQR_line_MHz": 7.96}, "Ge": {"Vzz_1e21_V_per_m2": -13.9, "asymmetry": 0.0, "isotope": "73Ge", "quadrupole_coupling_size_MHz": 66.0, "highest_NQR_line_MHz": 11.0}}}, "structure": {"cell": {"a": 7.426, "c": 4.329}, "sites": [["La", "3f", 0.3994, 0, 0], ["Zn", "1a", 0, 0, 0], ["Ga", "3g", 0.7659, 0, 0.5], ["Ge", "2d", "1/3", "2/3", 0.5]], "relaxed_in": "r²SCAN", "starting_structure": "a calculated one from the Alexandria database"}, "ground_state": {"method": "r²SCAN", "program": "dft", "energy_above_hull_meV_per_atom": 152, "magnetic_order": "none"}, "notes_on_the_results": {"notes": ["By Löwdin's projections, Ga's p orbital along the axis of Vzz holds 0.87 electrons, and the two across it 0.67 each on average. These counts move charge from anions to cations, so they compare only between sites with like neighbours, and to about 0.03 electron. In our tests an imbalance of under 0.2 electron followed the gradient poorly.", "At La, Zn and Ge, a coarser mesh of k-points may change the gradient by up to a quarter, or by 0.04 × 10²¹ V/m² where it is small."]}, "run_times": {"this_property": ["r²SCAN single point with electric field gradients (9 atoms, 2,299 k-points): 15 s on 16 vCPUs (AMD EPYC).", "r²SCAN single point with electric field gradients (9 atoms, 1,215 k-points): 2.0 min on 4 vCPUs (Intel Xeon).", "r²SCAN single point (9 atoms, 588 k-points): 51 s on 4 vCPUs (Intel Xeon).", "Together these used 16 vCPU-minutes."]}}